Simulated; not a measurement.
{"formula": "Zr4ZnAl", "space_group": "I422", "property": "optical response and colour of a metal", "method": {"name": "r²SCAN", "program": "dft", "known_error": "In our tests on 21 metals, its reflectance near 633 nm missed the measured one by 4 percentage points in the median, but by 19 to 28 in copper, TiN and AuAl₂, and in an earlier test by 38 in VN."}, "notes": ["The spectrum is that of independent particles, without local fields or spin–orbit coupling. The free electrons' damping isn't calculated, but taken as 0.1 eV. The transitions between bands are smeared by 0.1 eV, and their lifetimes, which would smooth peaks and dips, are left out.", "A reflectance is a flat surface's at normal incidence, and the colour is that of its mirror reflection in daylight. They and ε are means over polarisations. The film is free-standing and has that mean ε, and the sunlight is AM1.5G. The sphere is far smaller than the wavelength, and a value for a range is a mean over photon energy. The dip is the lowest clear local minimum from 390 to 750 nm, and its place is only rough.", "The lowest plasmon is taken as the first energy at which ε₁ rises through zero with an ε₂ under 2, or under 5 if that zero is sharp. The strongest peak of energy loss can lie far higher. Over 8 eV ε₁ often grazes zero, so the plasmon can be many eV wide, and another zero could have counted. Its energy hasn't been tested against measurement."], "values": {"unscreened_plasma_energy_of_free_electrons_eV": 2.86, "least_unscreened_plasma_energy_over_polarisations_eV": 2.29, "polarisation_of_plasmon_and_onset": "along c", "lowest_plasmon_eV": 16.41, "interband_onset_eV": null, "reflectance_percent": {"450 nm": 60, "550 nm": 63, "633 nm": 58, "650 nm": 58}, "permittivity_at_633_nm": {"ε1": -1.1, "ε2": 26}, "dip_in_reflectance": {"wavelength_nm": 650, "reflectance_percent": 58}, "interband_ε2": {"0.5 eV": 88, "0.75 eV": 67, "1 eV": 48, "1.25 eV": 39, "1.5 eV": 28, "2 eV": 26, "3 eV": 12, "5 eV": 7.7}, "plasmonic_quality_−ε1/ε2_at_633_nm": 0.04, "colour_CIELAB": {"L*": 83, "a*": -4, "b*": 2, "C*": 4}, "sunlight_absorbed_by_an_opaque_piece_percent": 37, "daylight_through_a_10_nm_film_percent": 17, "width_of_hyperbolic_range_eV": 0.0, "absorption_of_a_small_sphere_in_water_um2_per_um3": {"400 to 700 nm": 15, "700 to 1350 nm": 4.3}, "mean_interband_ε2_from_800_to_2500_nm": 53}, "structure": {"cell": {"a": 7.017, "c": 4.978}, "sites": [["Zr", "8j", 0.152, 0.652, 0.25], ["Zn", "2a", 0, 0, 0], ["Al", "2b", 0, 0, 0.5]], "relaxed_in": "r²SCAN", "starting_structure": "a calculated one from the Alexandria database"}, "ground_state": {"method": "r²SCAN", "program": "dft", "energy_above_hull_meV_per_atom": 33, "magnetic_order": "none"}, "notes_on_the_results": {"notes": ["The free electrons' plasma energy is 2.86 eV (2.3 across c and 3.7 along c). The plasmon is given for light polarised along c, where the crystal conducts best. That polarisation's ε₁ first rises through zero at 1.58 eV, but with an ε₂ of 29 that is too damped to count as a plasmon. The lowest zero that is sharp, or has little loss, is the plasmon at 16.41 eV.", "For light polarised along c, the ε₂ of the transitions between bands is already over 1 at 0.3 eV, the lowest energy that is looked at, so no onset is given. A clear window, in which it stays under 1 just above the plasmon, is looked for only where the plasmon lies under 5 eV.", "At 633 nm, by axis, ε is 1.5 + 23i across c and −6.4 + 31i along c. Depending on the polarisation, it reflects 55% across c and 64% along c, a contrast of 9 points.", "The absorption of a small sphere of it in water has no strong, clear peak between 0.5 and 5 eV, but rises to 64 μm² per μm³ by 5 eV. The sphere's plasmon needs ε₁ near −3.5 and a small ε₂.", "From 6.41 eV to 7.22 eV, ε₁ is negative for one polarisation and positive for another, and that is the widest of several such stretches. But to count as hyperbolic it has to be larger in size than ε₂ in both, and no such range is 0.05 eV wide. Within that stretch it comes nearest at 6.60 eV, where ε is 0.69 + 5.5i across c and −1.0 + 3.4i along c."]}, "run_times": {"this_property": ["r²SCAN single point with independent-particle optics (6 atoms, 500 k-points, 250-point k-mesh for the optics, 89 bands, k·p interpolation between the k-points): 48 s on 4 vCPUs (AMD EPYC)."]}}